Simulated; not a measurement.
{"fragment": "CH3", "formula": "CH3", "covered_by": "Al*, 23 in the cell, or 15.7 a nm²", "face": "θ-CuAl₂(001)", "about": "Part of a network of reactions for the thermal atomic layer deposition of CuAl2 on itself. The slab was cut from the crystal at rev-vdW-DF2's lattice (a = 6.044, c = 4.870 Å), and is 7.1 Å thick, with its lowest 55% of atoms held and Al outermost. In rev-vdW-DF2 it had the lowest surface energy of 29 endings of 9 low-index faces that aren't polar, each in its smallest cell, at chemical potentials midway between those of the film's equilibria with its two neighbouring solids. In rev-vdW-DF2's tests of this slab with Cl, CO and an adatom, a finer k-mesh than the energies' moved an energy of adsorption by up to 0.07 eV (5.8%), a wider cell (where the site was the same) by 0.02 eV (1.8%), and more held layers by 0.10 eV (8.0%), where the percentages are of those energies' mean size. The film is taken to be this form of the crystal, though it may grow in another, or be amorphous.", "method": "Plane-wave PAW DFT in our DFT code. rev-vdW-DF2 made the structures and vibrations, from starts that learned potentials proposed, and r²SCAN+rVV10, optB88-vdW and RPBE are single points on those structures. optB88-vdW is close kin to rev-vdW-DF2, so their agreement shows little. RPBE has no dispersion, so it binds large fragments too weakly, to the slab and to each other. A star marks what is adsorbed. Energies are electronic, with no zero-point energy unless they say so. PET-MAD ran with D3 dispersion. The slab is Al64Cu24, with its lowest 48 atoms held, in a cell of 1.46 nm² by 25 Å, with a dipole correction. Its k-mesh is 3×3 for structures and 3×3 for energies, which are extrapolated from a Gaussian smearing of 0.2 eV. Each energy had a search for lower electronic states. rev-vdW-DF2's also tested for a magnet, and the other methods have spin only where it found one. In a bond or a structure the slab's atoms are marked (s) and the layer's (l), and z is from the slab's highest atom under the layer alone. Atoms count as bonded within 1.22 times the sum of their covalent radii plus 0.1 Å, and hollows of different stacking aren't told apart. Wavenumbers are with the slab held still, so by the reduced mass the stretch of a bond to one of its atoms is too low, by up to about half where that atom is much the lighter. The layer is held still too, so the stretch of a heavy atom's bond to one of its light atoms can be several times too low. The layer serves as the surface. Its atoms stay near their places in the lowest arrangement found in which all touch the slab, and none of the slab's moves by over about 1.8 Å. Each energy is taken against that layer alone. Whatever the equation names is added to the whole layer. Whether such a layer would form, or last at a process's temperature, isn't tested here.", "the_layer_alone_in_rev-vdW-DF2": {"copies_by_their_bonds": {"Al to 4 Al and 1 Cu": 7, "Al to 1 Al": 6, "Al to 2 Al": 5, "Al to 3 Al": 3, "no bond to the slab": 2}, "contacts_of_bonding_length_between_copies": {"Al–Al": 59}}, "known_errors": ["Against 9 binding energies of H, O and small molecules on Ru, Rh and Ir, derived from measurements, the mean absolute error was 0.33 eV (29% of the mean size) in rev-vdW-DF2, 0.49 (43%) in r²SCAN+rVV10, 0.33 (29%) in optB88-vdW and 0.29 (25%) in RPBE. In rev-vdW-DF2, all of them were too strong. RPBE's error is mostly that of NH₃ and two alkanes, which it binds too weakly or not at all. In rev-vdW-DF2, 7 differences between them of over 0.2 eV (0.61 on average) were 25% off, and 100% had the right sign. So rev-vdW-DF2 missed our pass mark (0.2 eV and 25%, with differences under 50% off and 85% right in sign). Trends between faces are barely tested. No measured case had a halogen, a precursor or a large ligand, or was on Mo or a compound.", "That check is of clean faces. Among spectators only two values were checked, water's binding among O on Ru and CO's barrier to burning among O on Rh (with 0.44 of a layer, against the measured 0.5), and the mean absolute error was 0.18 eV (20% of the mean size) in rev-vdW-DF2, 0.33 (37%) in r²SCAN+rVV10, 0.18 (21%) in optB88-vdW and 0.27 (30%) in RPBE. These are too few for a pass.", "A lower arrangement may exist. A fragment that is no step's reactant has seldom had such a start.", "Of 161 random states and tops on covered faces, a search twice as long from another seed found one lower by over 0.1 eV for 29 (18%), by 1.12 eV at most, and only a higher one for 25. It found one for 1 of the 2 that had none.", "In 14 random cases with no spin in the narrower cells, VASP's r²SCAN+rVV10 gave the saddles' heights over their two ends within 0.008 eV of this program's on average (1.0% of their mean size), and 0.04 eV at worst."], "search": "The learned potential PET-MAD relaxed 32 starts, and then 16 changes to the lowest. Another learned potential relaxed the lowest again, with more starts. DFT relaxed 4 of the proposed structures.", "reaction": "CH3(g) → CH3*", "its_energy_eV": {"covered": {"rev-vdW-DF2": -2.37, "r²SCAN+rVV10": -2.28, "optB88-vdW": -2.38, "RPBE": -2.12, "range": "0.26 eV, 11% of their mean size (0.10 eV without RPBE)", "signs": "agree"}, "clean": {"rev-vdW-DF2": -2.27, "r²SCAN+rVV10": -2.11, "optB88-vdW": -2.3, "RPBE": -1.95}}, "rise_from_the_clean_face_eV": {"rev-vdW-DF2": -0.1, "r²SCAN+rVV10": -0.17, "optB88-vdW": -0.08, "RPBE": -0.17, "range": "0.09 eV, 69% of their mean size (0.09 eV without RPBE)", "signs": "agree"}, "in_rev-vdW-DF2": {"bonded": "C to 1 Al", "bonded_on_the_clean_face": "C to 1 Al", "bonds_to_the_slab_Å": {"C1–Al(l)": [1.98]}, "own_bonds_Å": {"C1–H2": 1.1, "C1–H3": 1.1, "C1–H4": 1.1}, "bader_charge_e": -0.69, "bader_charges_e": {"C1": -0.7, "H2": 0.01, "H3": 0.0, "H4": 0.01}, "work_function_eV": {"the_layer_alone": 4.32, "with_it": 4.35}, "structure_Å": "C1 0.00 0.00 5.37; H2 1.03 0.06 5.77; H3 -0.61 0.77 5.88; H4 -0.41 -0.99 5.63; Al(l) -0.02 0.26 3.41"}, "run_times": ["a search for a fragment's layers with the learned potential PET-MAD (116 atoms): 3,541 s on 16 vCPUs (AMD EPYC).", "anneals by molecular dynamics, and relaxations with a learned potential, and not DFT (111 atoms): 121 s on one shared H100.", "relaxations with a learned potential, and not DFT, 2 runs (111 to 115 atoms): 2 to 11 s each on one shared H100.", "rev-vdW-DF2 relaxation of a slab in our DFT code, 12 runs (111 to 115 atoms): 81 to 351 s each on 16 vCPUs (AMD EPYC, Intel Xeon).", "rev-vdW-DF2 single point on a slab in our DFT code, with a search for lower electronic states, 4 runs (111 to 115 atoms): 129 to 412 s each on 16 vCPUs (AMD EPYC, Intel Xeon).", "a search for a fragment's poses with the learned potential PET-MAD (115 atoms): 221 s on 16 vCPUs (AMD EPYC).", "r²SCAN+rVV10 single point on a slab in our DFT code, with a search for lower electronic states, 2 runs (111 to 115 atoms): 148 to 159 s each on 16 vCPUs (AMD EPYC).", "optB88-vdW single point on a slab in our DFT code, with a search for lower electronic states, 2 runs (111 to 115 atoms): 66 to 70 s each on 16 vCPUs (AMD EPYC).", "RPBE single point on a slab in our DFT code, with a search for lower electronic states, 2 runs (111 to 115 atoms): 45 to 131 s each on 16 vCPUs (AMD EPYC, Intel Xeon).", "rev-vdW-DF2 force constants of an adsorbate by finite differences in our DFT code (115 atoms): 1,775 s on 16 vCPUs (Intel Xeon)."]}